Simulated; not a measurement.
{"formula": "C2H4N3O4PZn", "space_group": "Pca2_1", "property": "band gap under pressure", "method": {"name": "r²SCAN+rVV10, from cells of slightly less and more volume with the shape and atoms relaxed, at 0 K", "program": "dft", "known_error": "In our tests of r²SCAN on nine mostly stiff crystals without moments, the gap's dE/d ln V was on average 1.0 eV from the measured one and its dE/dP 7 meV per GPa, though a soft crystal's error per GPa can be many times that."}, "notes": ["Its molecules, chains or layers are only weakly bound to one another, so the modulus, and any slope per GPa, is rough.", "The remaining notes are on the crystal's structure and ground state.", "The gap in r²SCAN+rVV10 is typically 20 to 30% too narrow, by our tests."], "caution": "Some of these results are doubtful; see the notes after them.", "values": {"gap_slope_with_pressure_meV_per_GPa": null, "gap_slope_with_log_volume_eV": null, "least_direct_gap_slope_with_log_volume_eV": null, "hydrostatic_bulk_modulus_GPa": 33.2}, "structure": {"cell": {"a": 8.467, "b": 8.387, "c": 8.796}, "sites": [["Zn", "4a", 0.1727, 0.1746, 0], ["C", "4a", 0.0707, 0.471, 0.1713], ["C", "4a", 0.1818, 0.6489, 0.0307], ["P", "4a", 0.0441, 0.0384, 0.2986], ["O", "4a", 0.0127, 0.1278, 0.8469], ["O", "4a", 0.1005, 0.8591, 0.7427], ["O", "4a", 0.1182, 0.1335, 0.426], ["O", "4a", 0.1567, 0.0164, 0.1621], ["N", "4a", 0.0898, 0.6288, 0.1555], ["N", "4a", 0.1473, 0.3982, 0.0609], ["N", "4a", 0.2187, 0.5114, 0.9703], ["H", "4a", 0.0032, 0.4138, 0.2597], ["H", "4a", 0.0465, 0.7176, 0.2256], ["H", "4a", 0.1913, 0.9246, 0.7022], ["H", "4a", 0.2173, 0.7633, 0.9873]], "relaxed_in": "r²SCAN+rVV10", "starting_structure": "a measured one from the Crystallography Open Database"}, "ground_state": {"method": "r²SCAN+rVV10", "program": "dft", "energy_above_hull_meV_per_atom": 133, "band_gap_eV": 5.69, "magnetic_order": "none"}, "notes_on_the_results": {"notes": ["With 2% less and more volume (steps of 0.02 in ln V), and the shape and atoms relaxed, the pressure changes by +0.70 and −0.63 GPa, which is a bulk modulus of 33.2 GPa. Each 1% of volume changes a by 0.23%, b by 0.14% and c by 0.63%.", "The r²SCAN+rVV10 gap changes by +41 meV when squeezed and by −49 meV when stretched. Those make no single slope. The squeezed side alone gives a dE/d ln V of −2.06 eV and the stretched side −2.47, and neither counts as a result.", "The least direct gap changes by +38 meV when squeezed and by −63 meV when stretched. Those make no single slope. The squeezed side alone gives a dE/d ln V of −1.89 eV and the stretched side −3.14, and neither counts as a result."]}, "run_times": {"this_property": ["r²SCAN+rVV10 relaxation in a fixed cell, 8 runs (60 atoms, 72 k-points): from 34 s (3 steps) to 3.2 min (8 steps) on 16 vCPUs, summing to 13 min.", "r²SCAN+rVV10 single point with band energies, 3 runs (60 atoms, 3×3×3 k-mesh, bands at 40 k-points): 17 to 67 s each on 16 vCPUs, summing to 2.4 min.", "Together these used 4.1 vCPU-hours."]}}